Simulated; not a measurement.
{"formula": "ZrTiSe4", "space_group": "P2/m", "property": "orbital make-up of the electronic states", "method": {"name": "r²SCAN+rVV10, with Löwdin's projections of the states", "program": "our DFT code", "known_error": "In our tests on 61 crystals, our DFT code and VASP agreed within 0.05 eV on a centre and 1 point on a share nine times in ten, but another choice of orbitals often changes a share by 10 to 60% of itself, and typically moves a centre by 0.1 eV, or by 0.3 for an early metal's d and 0.7 for a metal's p."}, "notes": ["Our DFT code projects the states on free atoms' orbitals, made orthogonal by Löwdin's method, and our own script averages over energy, so counts and shares are approximate.", "A shell's centre is the mean energy of the middle 80% of its filled states, over all its element's atoms, and its marks are the means around their 10% and 90% points. Its count includes its share of the bonds, so a formally empty shell has one too.", "Energies are from the Fermi level, and states are counted down to −17 eV. A shell may have gaps between its marks, so its centre is a mean and needn't be a level. Weight in a distant band can pull a mark far out, and the centre too.", "Densities of states are of both spins, and are converged to about 5%, except beside narrow peaks and in dips. Those at the Fermi level are averaged over about 0.1 eV, so beside a steep edge they take in its tail.", "The rest of the states lies in shells that aren't named, such as most elements' outer s, or in no orbital, as between the atoms. Most metals' empty p shells aren't projected on, so their neighbours' counts and shares take in part of that weight.", "These states are calculated without spin–orbit coupling, which would split Se 4p."], "caution": "The crystal's structure or ground state is in some doubt; see the notes after the results.", "structure": {"cell": {"a": 6.37, "b": 3.675, "c": 6.113, "beta": 90.06}, "sites": [["Zr", "1a", 0, 0, 0], ["Ti", "1e", 0.5, 0.5, 0], ["Se", "2m", 0.3455, 0, 0.248], ["Se", "2n", 0.1787, 0.5, 0.7436]], "relaxed_in": "r²SCAN+rVV10", "starting_structure": "a calculated one from the Materials Project"}, "values": {"filled_shells": {"Zr 4d": {"electrons_per_atom": 2.7, "centre_eV": null, "lower_mark_eV": null, "upper_mark_eV": -1.7}, "Ti 3d": {"electrons_per_atom": 2.6, "centre_eV": -2.97, "lower_mark_eV": null, "upper_mark_eV": -1.6}, "Se 4p": {"electrons_per_atom": 4.5, "centre_eV": -2.88, "lower_mark_eV": -4.5, "upper_mark_eV": -1.2}}, "states_at_the_fermi_level_per_eV_per_atom": 0.026, "mean_states_per_eV_per_atom_in_ranges_from_the_fermi_level": {"−1.5 to 0 eV": 0.37, "−0.3 to 0 eV": 0.06, "0 to 0.3 eV": 0.15, "0 to 1.5 eV": 0.7}, "shares_at_the_fermi_level_percent": {"Ti 3d": 44, "Se 4p": 36, "Zr 4d": 17, "the rest": 3}, "states_at_the_fermi_level_per_eV_per_atom_of_its_element": {"Zr 4d": 0.026, "Ti 3d": 0.067, "Se 4p": 0.014}}, "ground_state": {"method": "r²SCAN+rVV10", "program": "our DFT code", "energy_above_hull_meV_per_atom": 20, "magnetic_order": "none"}, "notes_on_the_results": {"notes": ["Part of Zr 4d lies far down, among the s bands, which pull its lower mark down to −9.7 eV, and can pull its centre too, which comes out at −3.47 eV, so neither is given as a value.", "Part of Ti 3d lies far down, among the s bands, which pull its lower mark down to −6.8 eV, so that isn't given as a value.", "Within 1.5 eV of the Fermi level the density of states, per eV and atom and averaged over about 0.1 eV, is highest (1.42) at +1.25 eV. It stays above half of that from +0.58 to +1.38 eV. Within 1.5 eV of the Fermi level it is lowest (0.017) at −0.05 eV.", "The remaining notes are on the crystal's structure and ground state.", "The ground state's bands, in r²SCAN+rVV10, touch or overlap only slightly, and that functional can close a real gap."]}, "run_times": {"this_property": ["Our DFT code, r²SCAN+rVV10 single point with density of states (6 atoms, 360 k-points, 2,178-point k-mesh for the density of states): 21 s on 16 vCPUs (AMD EPYC)."]}}